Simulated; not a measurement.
{"material": "amorphous Hf₀.₆La₀.₄O₁.₈ on GaN", "family": "amorphous insulators on GaN and silicon carbide", "design": {"channel": "GaN", "host": "Hf", "guest": "La", "share": 0.4, "nitrogen": 0}, "what": "one cell of amorphous Hf₀.₆La₀.₄O₁.₈", "formula": "Hf21La14O63", "method": "Quenched from the melt with the learned potential PET-MAD, which also gave the vibrations, and relaxed with its cell in r²SCAN (our DFT code). The gap with vibrations is from one snapshot, so its difference from the gap at rest is noisy. A gap is at Γ. It passes over one filled level for every 20 anions, and up to as many empty ones that are spread over fewer than ten atoms. The optical permittivity is from r²SCAN in VASP.", "check_against_measurements": {"summary": "Barriers for holes were compared with 18 photoemission values from three groups, mostly of simple oxides on GaN. A change of insulator within one group's values was 0.63 eV off, against 1.03 eV for predicting no change, but among the metal oxides alone it was hardly better than predicting no change. Barriers for electrons failed the same check (1.6 eV off, no better than no change), and oxynitrides, the interface's own dipole and the other properties are unchecked.", "properties": {"barrier for holes": {"bar": "missed, with an error in a change of 0.63 eV, where 0.5 was allowed and predicting no change gives 1.03", "least_change_taken_as_resolved": "0.65 eV"}}, "failed": {"barrier for electrons": "an error in a change of 1.63 eV, against a bar of 0.50 and 1.60 for predicting no change"}}, "known_limit": "Against 12 measured cases on GaN and SiC, ten of this method's conduction edges were within about 0.8 eV, as often high as low. MgO's was about 3 eV too low, and that of an oxide of Al and Ti 1.5 eV too high. So a change in the barrier for electrons between insulators was no better than predicting none.", "caveats": ["By our own rule, a cell is partly crystallised if its cations' strongest Bragg peak is over half a perfect crystal's. Glassy ones have 0.15 to 0.4 of it, and some lie between.", "The hybrid's gaps of these glasses can miss those of real films by about 2 eV either way. Silica's is 9.9 eV against a measured 8.9 (Afanas'ev and Stesmans, 2000), and MgO's barriers on GaN are 2.3 eV for holes and 0.1 for electrons, against a measured 1.2 and 2.8 (Supardan and colleagues, 2019)."], "quench_ps": 14.1, "partly_crystallised": false, "density_g_cm3": 7.894, "optical_permittivity_zz": 4.172, "gap_ev": {"r2scan": 4.372, "hse06": 5.464, "dielectric_dependent_pbe0": 6.117, "dielectric_dependent_pbe0_with_vibrations": 5.857}, "cations": {"Hf": {"anions_around": 6.095, "median_bond_angstrom": 2.089}, "La": {"anions_around": 7.286, "median_bond_angstrom": 2.509}}, "largest_force_left_ev_angstrom": 0.04, "structure_from_learned_potential": {"lattice_angstrom": [[11.191, 0.0, 0.0], [0.0, 11.191, 0.0], [0.0, 0.0, 11.191]], "sites_fractional": [["O", 0.843, 0.6889, 0.4163], ["La", 0.431, 0.3799, 0.566], ["O", 0.1129, 0.4811, 0.3455], ["O", 0.8493, 0.3603, 0.0715], ["Hf", 0.2261, 0.3676, 0.2484], ["La", 0.1275, 0.2351, 0.6043], ["O", 0.4012, 0.3783, 0.3462], ["La", 0.0186, 0.5317, 0.0832], ["O", 0.3095, 0.5628, 0.5165], ["O", 0.1884, 0.0336, 0.5205], ["Hf", 0.257, 0.0955, 0.185], ["O", 0.3332, 0.6244, 0.2876], ["O", 0.7651, 0.1005, 0.3586], ["O", 0.3334, 0.2091, 0.5707], ["O", 0.2494, 0.8024, 0.4408], ["Hf", 0.1748, 0.5562, 0.632], ["Hf", 0.5891, 0.055, 0.3166], ["Hf", 0.3676, 0.0613, 0.487], ["O", 0.7239, 0.1193, 0.6709], ["Hf", 0.8944, 0.7599, 0.5722], ["O", 0.8162, 0.6326, 0.1151], ["O", 0.3971, 0.0557, 0.3069], ["La", 0.9929, 0.0555, 0.3629], ["Hf", 0.7944, 0.7282, 0.9594], ["O", 0.3272, 0.2585, 0.1355], ["O", 0.0694, 0.6574, 0.5199], ["O", 0.8149, 0.8872, 0.8738], ["O", 0.0971, 0.1463, 0.7876], ["O", 0.8383, 0.5482, 0.8997], ["La", 0.5962, 0.9466, 0.7017], ["O", 0.4922, 0.8465, 0.8662], ["O", 0.8601, 0.1635, 0.8974], ["Hf", 0.7001, 0.2406, 0.8078], ["O", 0.524, 0.6844, 0.6656], ["O", 0.4246, 0.9242, 0.5808], ["O", 0.5716, 0.3345, 0.716], ["O", 0.8147, 0.3567, 0.7228], ["O", 0.6125, 0.0985, 0.8916], ["O", 0.3519, 0.0174, 0.038], ["La", 0.449, 0.7296, 0.4545], ["Hf", 0.7128, 0.4839, 0.057], ["Hf", 0.0469, 0.8498, 0.1214], ["Hf", 0.1796, 0.652, 0.3588], ["O", 0.2514, 0.3993, 0.6891], ["O", 0.0378, 0.3795, 0.9035], ["O", 0.2331, 0.4832, 0.0951], ["La", 0.7773, 0.0187, 0.0347], ["O", 0.9295, 0.1408, 0.5575], ["Hf", 0.751, 0.2017, 0.5094], ["La", 0.9043, 0.4925, 0.4503], ["O", 0.7709, 0.872, 0.6246], ["O", 0.0013, 0.8921, 0.4935], ["O", 0.0321, 0.4317, 0.6126], ["O", 0.1796, 0.2003, 0.3171], ["O", 0.2477, 0.7201, 0.6913], ["O", 0.5826, 0.5963, 0.3653], ["O", 0.136, 0.9664, 0.2253], ["La", 0.9179, 0.0206, 0.7341], ["Hf", 0.5, 0.9053, 0.0389], ["O", 0.2172, 0.9286, 0.7612], ["O", 0.0933, 0.5873, 0.7999], ["O", 0.5584, 0.1225, 0.4825], ["Hf", 0.2228, 0.0608, 0.888], ["O", 0.6789, 0.8326, 0.0586], ["O", 0.1035, 0.9232, 0.9623], ["O", 0.1412, 0.1418, 0.0349], ["O", 0.9904, 0.7294, 0.9795], ["Hf", 0.3974, 0.7083, 0.7943], ["La", 0.5019, 0.2231, 0.0339], ["O", 0.5838, 0.0405, 0.1311], ["O", 0.0896, 0.7006, 0.2101], ["O", 0.3397, 0.2005, 0.8755], ["O", 0.2763, 0.7276, 0.9377], ["O", 0.5988, 0.8876, 0.363], ["La", 0.3966, 0.6138, 0.0928], ["O", 0.6591, 0.355, 0.4661], ["Hf", 0.807, 0.2769, 0.2358], ["O", 0.0175, 0.8196, 0.7069], ["La", 0.7172, 0.7459, 0.2665], ["O", 0.8911, 0.893, 0.1813], ["O", 0.7554, 0.4542, 0.2517], ["O", 0.4572, 0.795, 0.1578], ["O", 0.4156, 0.5423, 0.8508], ["O", 0.8864, 0.2921, 0.3937], ["Hf", 0.9417, 0.4752, 0.7714], ["Hf", 0.992, 0.24, 0.0154], ["La", 0.6427, 0.5276, 0.7596], ["Hf", 0.5742, 0.4257, 0.3123], ["O", 0.8507, 0.5986, 0.6555], ["Hf", 0.1621, 0.8662, 0.5838], ["O", 0.5475, 0.4642, 0.1326], ["O", 0.6387, 0.6232, 0.9472], ["O", 0.6478, 0.3587, 0.9383], ["O", 0.6285, 0.2483, 0.2292], ["Hf", 0.1252, 0.774, 0.851], ["O", 0.9036, 0.1462, 0.1535], ["La", 0.2599, 0.3857, 0.8949], ["O", 0.0642, 0.3389, 0.1528]]}, "structure_after_r2scan": {"lattice_angstrom": [[11.076, 0.135, -0.452], [0.135, 11.397, 0.245], [-0.452, 0.245, 11.192]], "sites_fractional": [["O", 0.8299, 0.6869, 0.4119], ["La", 0.4156, 0.3849, 0.562], ["O", 0.1384, 0.4736, 0.3343], ["O", 0.851, 0.3723, 0.0794], ["Hf", 0.2366, 0.3527, 0.247], ["La", 0.1083, 0.2407, 0.5896], ["O", 0.4095, 0.3807, 0.3376], ["La", 0.0149, 0.5275, 0.1064], ["O", 0.3012, 0.5661, 0.5267], ["O", 0.1744, 0.032, 0.509], ["Hf", 0.2637, 0.0895, 0.1722], ["O", 0.3438, 0.6441, 0.3074], ["O", 0.7637, 0.1026, 0.3404], ["O", 0.3241, 0.2122, 0.555], ["O", 0.2435, 0.7968, 0.4521], ["Hf", 0.1712, 0.5583, 0.6437], ["Hf", 0.5928, 0.0244, 0.3231], ["Hf", 0.343, 0.0716, 0.4665], ["O", 0.7283, 0.1294, 0.6782], ["Hf", 0.8841, 0.7654, 0.5615], ["O", 0.8142, 0.6301, 0.1102], ["O", 0.4064, 0.0383, 0.3004], ["La", 0.9942, 0.0385, 0.3483], ["Hf", 0.79, 0.732, 0.9547], ["O", 0.3313, 0.2532, 0.1262], ["O", 0.0624, 0.6436, 0.5148], ["O", 0.7982, 0.8926, 0.8678], ["O", 0.0914, 0.1531, 0.7722], ["O", 0.8351, 0.5546, 0.8994], ["La", 0.5973, 0.9584, 0.6984], ["O", 0.4929, 0.8574, 0.8627], ["O", 0.8603, 0.1676, 0.9041], ["Hf", 0.7008, 0.2487, 0.8054], ["O", 0.5127, 0.6866, 0.6745], ["O", 0.4176, 0.9388, 0.569], ["O", 0.5715, 0.349, 0.7041], ["O", 0.8133, 0.3709, 0.7367], ["O", 0.6135, 0.1101, 0.8882], ["O", 0.3519, 0.0123, 0.0352], ["La", 0.4528, 0.7377, 0.4645], ["Hf", 0.7047, 0.4885, 0.0485], ["Hf", 0.0579, 0.8478, 0.1146], ["Hf", 0.1843, 0.6415, 0.3733], ["O", 0.2505, 0.3981, 0.6902], ["O", 0.0358, 0.3832, 0.9173], ["O", 0.2299, 0.4736, 0.0987], ["La", 0.7786, 0.0195, 0.0374], ["O", 0.9274, 0.1132, 0.5583], ["Hf", 0.755, 0.1794, 0.5028], ["La", 0.8624, 0.4879, 0.4688], ["O", 0.7674, 0.8809, 0.6133], ["O", 0.9983, 0.8783, 0.4775], ["O", 0.0234, 0.4353, 0.6279], ["O", 0.2142, 0.18, 0.3196], ["O", 0.248, 0.7207, 0.7039], ["O", 0.5914, 0.5729, 0.4072], ["O", 0.1492, 0.9628, 0.2159], ["La", 0.9221, 0.0155, 0.7454], ["Hf", 0.5033, 0.9004, 0.0363], ["O", 0.2074, 0.9336, 0.7579], ["O", 0.0997, 0.5876, 0.8091], ["O", 0.5793, 0.1033, 0.4793], ["Hf", 0.2181, 0.0626, 0.8803], ["O", 0.6841, 0.8332, 0.0575], ["O", 0.0896, 0.9268, 0.9473], ["O", 0.1373, 0.1414, 0.0234], ["O", 0.9921, 0.7284, 0.977], ["Hf", 0.4062, 0.7062, 0.8118], ["La", 0.5042, 0.2137, 0.0252], ["O", 0.5889, 0.0344, 0.1341], ["O", 0.1066, 0.6973, 0.2066], ["O", 0.3344, 0.1962, 0.8721], ["O", 0.2864, 0.7518, 0.9474], ["O", 0.6114, 0.8626, 0.3713], ["La", 0.3677, 0.6221, 0.1099], ["O", 0.6791, 0.3395, 0.4594], ["Hf", 0.815, 0.2837, 0.2417], ["O", 0.0153, 0.8154, 0.6989], ["La", 0.6878, 0.71, 0.2529], ["O", 0.9108, 0.8992, 0.175], ["O", 0.7713, 0.4607, 0.2677], ["O", 0.4797, 0.7855, 0.158], ["O", 0.3927, 0.5455, 0.8798], ["O", 0.9071, 0.2839, 0.4039], ["Hf", 0.9436, 0.4845, 0.7817], ["Hf", 0.987, 0.244, 0.023], ["La", 0.6514, 0.5344, 0.7454], ["Hf", 0.5814, 0.4265, 0.3142], ["O", 0.8417, 0.6083, 0.6555], ["Hf", 0.161, 0.8671, 0.5832], ["O", 0.5646, 0.5255, 0.1503], ["O", 0.6324, 0.6349, 0.9249], ["O", 0.6401, 0.3649, 0.9357], ["O", 0.6336, 0.2845, 0.201], ["Hf", 0.1249, 0.7739, 0.8519], ["O", 0.9018, 0.152, 0.1573], ["La", 0.2537, 0.3827, 0.902], ["O", 0.0676, 0.3246, 0.1655]]}, "run_times": ["r²SCAN and HSE06 on the channel's crystal in our DFT code (4 atoms): 11 s on 16 vCPUs (Intel Xeon).", "melt, quench and vibrations of the glass with PET-MAD, 6 runs (98 atoms): 1,473 to 1,861 s each on 4 vCPUs (AMD EPYC).", "r²SCAN relaxation of the glass in our DFT code, 6 runs (98 atoms): 194 to 507 s each on 16 vCPUs (AMD EPYC, Intel Xeon).", "levels of the glass in our DFT code, once with HSE06 and twice with dielectric-dependent PBE0, 6 runs (98 atoms): 481 to 1,260 s each on 16 vCPUs (AMD EPYC, Intel Xeon).", "melt and quench of the insulator on the channel with PET-MAD, 10 runs (275 atoms): 713 to 2,012 s each on 16 vCPUs (AMD EPYC, Intel Xeon).", "r²SCAN relaxation of the stack in our DFT code, 10 runs (365 atoms): 446 to 1,000 s each on 16 vCPUs (AMD EPYC, Intel Xeon)."]}